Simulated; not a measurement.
{"material": "P6₃/mmc RhTe(10-10) on P-3m1 Ag₂F(10-10)", "family": "joints between two conductors", "design": {"substrate": "Ag2F", "film": "RhTe", "fit": 1}, "method": "One abrupt interface between two stoichiometric slabs in vacuum, at 0 K, with the film strained to the substrate. Indices are on the axes of each space group's standard setting. Each crystal was relaxed beforehand in r²SCAN+rVV10 in VASP. The learned potential PET-MAD ranked its faces and endings, and with D3 chose the arrangement, and but for magnetic metals and some other magnets set the film's thinning and inner displacements and each slab's far face, which DFT holds as they are. r²SCAN+rVV10 in our DFT code (PAW, 480 eV, dipole correction) relaxed up to 6 Å on each side of the interface, and the same atoms of each slab alone, for up to three pairs of endings. The values are those of the pair with the highest work of separation less the cost of its two cuts, which is the potential's less what the bare slabs gain in DFT.", "check_against_measurements": {"summary": "The works were compared with published values for 30 pairs. The 6 pairs of solid elements, whose values rest on estimated surface energies, were 0.27 J/m² off (root mean square), but the 24 of a metal on a carbide, nitride or boride, mostly measured as liquid drops and then raised by 28% (the median by which the solid metals' calculated surface energies exceed their liquids' measured surface tensions), were 1.3 J/m² too high on average, and their differences hardly beat predicting none (1.15 against 1.26 J/m²). The work functions of 41 faces, nearly all of elements, were 0.31 eV off, and 0.11 eV too low on average. Works between other compounds, and the distance, are unchecked. About a fifth of the library was added after this comparison: most of its magnets, ordered alloys and semimetals, every crystal of over 24 atoms, and those with Pr, Nd or a noble gas.", "properties": {"work of separation": {"bar": "missed, with an error in a change of 1.18 J/m², against a bar of 0.45 and 1.44 for predicting no change", "least_change_taken_as_resolved": "1.45 J/m²"}, "contact potential": {"bar": "missed, with an error in a change of 0.41 eV, against a bar of 0.30 and 0.82 for predicting no change", "least_change_taken_as_resolved": "0.45 eV"}}}, "warnings": ["Nothing tests how far the two crystals would react in time, or whether this interface could be grown. Other faces, endings or oxygen contents can give very different values."], "substrate": {"formula": "Ag2F", "space_group": "P-3m1", "lattice_lengths_A": [2.97, 2.97, 5.714], "face": "(10-10)", "cells_in_the_ending": 1, "outer_planes_before_relaxing": "Ag, F at 0.9 Å, Ag at 1.7 Å, Ag at 2.6 Å", "on_the_relaxed_bare_face": "each element's outermost atom lies at a depth of 0.0 Å for F and 0.2 Å for Ag", "bare_work_function_eV": 4.92}, "film": {"formula": "RhTe", "space_group": "P6_3/mmc", "lattice_lengths_A": [4.006, 4.006, 5.693], "face": "(10-10)", "cells_in_the_ending": 1, "outer_planes_before_relaxing": "Te, Rh₂ at 1.2 Å, Te at 2.3 Å", "on_the_relaxed_bare_face": "each element's outermost atom lies at a depth of 0.0 Å for Te and 1.2 Å for Rh", "note": "The lattice lengths are the unstrained crystal's, and the bare levels the strained film's.", "bare_work_function_eV": 4.79}, "fit": "3 cells of RhTe(10-10) on 4 of Ag₂F(10-10), with [0001] along [0001], in 67.9 Å² and 108 atoms; the film is strained by +0.4% and −1.1% in the plane and +0.7% along its normal", "values": {"work_of_separation_J_per_m2": 1.26, "shortest_distance_across_A": 2.71, "contact_potential_eV": -0.13}, "standard_errors": {}, "definitions": {"work_of_separation_J_per_m2": "The energy to part the interface into two relaxed slabs, with the film still strained.", "shortest_distance_across_A": "The shortest distance between an atom of the substrate and one of the film.", "contact_potential_eV": "The film's work function less the substrate's, on the bare faces that join."}, "search": ["the learned potential PET-MAD, with D3's dispersion, relaxed 32 placings, and has a work of separation of 1.26 J/m² for this one", "Ag₂F ends, before relaxing and in one cell of its face, in Ag, F at 0.9 Å, Ag at 1.7 Å, Ag at 2.6 Å", "RhTe ends, before relaxing and in one cell of its face, in Te, Rh₂ at 1.2 Å, Te at 2.3 Å"], "other_endings": [], "bonding": "shortest distance across 2.71 Å (Rh–Ag, the film's atom first); contacts within 1.17 times their covalent radii and 0.7 Å of both atoms' shortest: Rh–Ag 11.8 per nm² at 2.71–3.29 Å, Te–Ag 11.8 per nm² at 2.86–3.27 Å", "structure": {"cell_A": [[0.0, 5.714, 0.0], [-11.879, 0.0, 0.0], [0.0, 0.0, 40.32]], "symbols": "Ag F Ag Ag F Ag Ag F Ag Ag F Ag Ag F Ag Ag F Ag Ag F Ag Ag F Ag Ag F Ag Ag F Ag Ag F Ag Ag F Ag Ag F Ag Ag F Ag Ag F Ag Ag F Ag Ag F Ag Ag F Ag Ag F Ag Ag F Ag Te Rh Rh Te Te Rh Rh Te Te Rh Rh Te Te Rh Rh Te Te Rh Rh Te Te Rh Rh Te Te Rh Rh Te Te Rh Rh Te Te Rh Rh Te Te Rh Rh Te Te Rh Rh Te Te Rh Rh Te", "substrate_atoms": 60, "positions_from_the_learned_potential_A": [[-7.43, 1.1, 7.46], [-5.94, 5.04, 7.29], [-7.43, 3.64, 8.47], [-8.91, 1.67, 9.76], [-7.42, 5.5, 10.23], [-5.94, 3.97, 11.31], [-7.42, 1.75, 12.2], [-5.94, 0.0, 13.05], [-7.43, 3.96, 13.91], [-8.91, 1.73, 14.78], [-7.42, 5.71, 15.53], [-5.95, 3.97, 16.46], [-7.44, 1.76, 17.36], [-8.87, 5.61, 17.97], [-7.38, 4.16, 19.14], [-4.46, 1.1, 7.46], [-2.97, 5.04, 7.29], [-4.46, 3.64, 8.47], [-5.94, 1.67, 9.76], [-4.45, 5.5, 10.23], [-2.97, 3.97, 11.31], [-4.45, 1.75, 12.2], [-2.97, 0.0, 13.05], [-4.46, 3.98, 13.92], [-5.94, 1.75, 14.8], [-4.44, 0.04, 15.58], [-2.97, 4.05, 16.49], [-4.48, 1.84, 17.42], [-5.98, 5.68, 17.99], [-4.34, 4.2, 19.15], [-1.49, 1.1, 7.46], [-11.88, 5.04, 7.29], [-1.49, 3.64, 8.47], [-2.97, 1.67, 9.76], [-1.48, 5.5, 10.23], [-0.0, 3.97, 11.31], [-1.48, 1.75, 12.2], [-0.0, 0.0, 13.05], [-1.49, 3.98, 13.93], [-2.97, 1.78, 14.85], [-1.48, 0.06, 15.59], [-11.88, 4.02, 16.48], [-1.48, 1.88, 17.43], [-2.99, 0.13, 18.03], [-1.48, 4.26, 19.31], [-10.4, 1.1, 7.46], [-8.91, 5.04, 7.29], [-10.4, 3.64, 8.47], [-0.0, 1.67, 9.76], [-10.39, 5.5, 10.23], [-8.91, 3.97, 11.31], [-10.39, 1.75, 12.2], [-8.91, 0.0, 13.05], [-10.4, 3.97, 13.9], [-0.0, 1.77, 14.83], [-10.4, 0.02, 15.54], [-8.91, 3.94, 16.43], [-10.38, 1.8, 17.41], [-11.82, 0.06, 18.03], [-10.44, 4.2, 19.16], [-11.19, 4.43, 33.03], [-1.29, 3.06, 31.77], [-1.28, 0.09, 31.78], [-3.27, 1.58, 30.8], [-1.28, 4.44, 29.55], [-3.26, 3.0, 28.44], [-3.26, 0.15, 28.44], [-1.28, 1.58, 27.25], [-11.18, 4.44, 26.11], [-1.28, 3.01, 24.96], [-1.29, 0.16, 24.93], [-3.27, 1.59, 23.77], [-1.28, 4.47, 22.62], [-11.2, 2.99, 21.53], [-11.16, 0.17, 21.49], [-1.29, 1.57, 20.31], [-3.27, 4.43, 33.03], [-5.25, 3.06, 31.77], [-5.24, 0.09, 31.78], [-7.23, 1.58, 30.8], [-5.24, 4.44, 29.55], [-7.22, 3.0, 28.44], [-7.22, 0.15, 28.44], [-5.24, 1.58, 27.25], [-3.26, 4.44, 26.11], [-5.24, 3.0, 24.95], [-5.24, 0.15, 24.92], [-7.22, 1.55, 23.79], [-5.26, 4.45, 22.6], [-3.24, 3.01, 21.52], [-3.28, 0.17, 21.49], [-5.22, 1.64, 20.31], [-7.23, 4.43, 33.03], [-9.21, 3.06, 31.77], [-9.2, 0.09, 31.78], [-11.19, 1.58, 30.8], [-9.2, 4.44, 29.55], [-11.18, 3.0, 28.44], [-11.18, 0.15, 28.44], [-9.2, 1.58, 27.25], [-7.22, 4.44, 26.11], [-9.2, 3.0, 24.94], [-9.2, 0.14, 24.92], [-11.18, 1.58, 23.78], [-9.2, 4.44, 22.59], [-7.22, 2.96, 21.56], [-7.25, 0.16, 21.5], [-9.22, 1.67, 20.28]], "relaxed_positions_A": [[-7.43, 1.1, 7.46], [-5.94, 5.04, 7.29], [-7.43, 3.64, 8.47], [-8.91, 1.67, 9.76], [-7.42, 5.5, 10.23], [-5.94, 3.97, 11.31], [-7.42, 1.75, 12.2], [-5.94, 0.0, 13.05], [-7.42, 3.94, 13.89], [-8.91, 1.74, 14.8], [-7.42, 5.71, 15.53], [-5.95, 3.97, 16.45], [-7.43, 1.78, 17.41], [-8.89, 5.62, 17.99], [-7.38, 4.16, 19.15], [-4.46, 1.1, 7.46], [-2.97, 5.04, 7.29], [-4.46, 3.64, 8.47], [-5.94, 1.67, 9.76], [-4.45, 5.5, 10.23], [-2.97, 3.97, 11.31], [-4.45, 1.75, 12.2], [-2.97, 0.0, 13.05], [-4.45, 3.95, 13.91], [-5.94, 1.75, 14.82], [-4.45, 0.01, 15.55], [-2.97, 4.04, 16.5], [-4.48, 1.86, 17.42], [-5.97, 5.69, 17.99], [-4.36, 4.2, 19.18], [-1.49, 1.1, 7.46], [-11.88, 5.04, 7.29], [-1.49, 3.64, 8.47], [-2.97, 1.67, 9.76], [-1.48, 5.5, 10.23], [-0.0, 3.97, 11.31], [-1.48, 1.75, 12.2], [0.0, 0.0, 13.05], [-1.49, 3.96, 13.91], [-2.97, 1.77, 14.85], [-1.48, 0.02, 15.57], [-11.87, 4.02, 16.48], [-1.48, 1.89, 17.43], [-2.99, 0.14, 18.03], [-1.51, 4.22, 19.26], [-10.4, 1.1, 7.46], [-8.91, 5.04, 7.29], [-10.4, 3.64, 8.47], [-0.0, 1.67, 9.76], [-10.39, 5.5, 10.23], [-8.91, 3.97, 11.31], [-10.39, 1.75, 12.2], [-8.91, 0.0, 13.05], [-10.4, 3.95, 13.9], [-0.0, 1.77, 14.84], [-10.39, 0.0, 15.54], [-8.9, 3.95, 16.43], [-10.37, 1.82, 17.42], [-11.83, 0.09, 18.02], [-10.49, 4.18, 19.16], [-11.18, 4.44, 33.01], [-1.29, 3.06, 31.75], [-1.28, 0.1, 31.76], [-3.27, 1.58, 30.78], [-1.28, 4.44, 29.53], [-3.26, 3.01, 28.43], [-3.26, 0.16, 28.42], [-1.28, 1.58, 27.23], [-11.18, 4.44, 26.09], [-1.28, 3.02, 24.94], [-1.28, 0.17, 24.91], [-3.27, 1.6, 23.76], [-1.27, 4.48, 22.61], [-11.2, 3.02, 21.57], [-11.15, 0.19, 21.49], [-1.29, 1.58, 20.34], [-3.26, 4.44, 33.01], [-5.25, 3.06, 31.75], [-5.24, 0.1, 31.76], [-7.23, 1.58, 30.78], [-5.24, 4.44, 29.53], [-7.22, 3.01, 28.43], [-7.22, 0.16, 28.42], [-5.24, 1.58, 27.23], [-3.26, 4.44, 26.09], [-5.24, 3.01, 24.94], [-5.24, 0.16, 24.91], [-7.22, 1.57, 23.79], [-5.26, 4.47, 22.59], [-3.24, 3.04, 21.54], [-3.28, 0.18, 21.48], [-5.22, 1.66, 20.32], [-7.22, 4.44, 33.01], [-9.21, 3.06, 31.75], [-9.2, 0.1, 31.76], [-11.18, 1.58, 30.78], [-9.2, 4.44, 29.53], [-11.18, 3.01, 28.43], [-11.18, 0.16, 28.42], [-9.2, 1.58, 27.23], [-7.22, 4.44, 26.09], [-9.2, 3.01, 24.94], [-9.2, 0.15, 24.91], [-11.18, 1.59, 23.78], [-9.19, 4.46, 22.59], [-7.22, 2.99, 21.58], [-7.24, 0.18, 21.5], [-9.22, 1.71, 20.29]], "largest_force_eV_per_A": 0.015}, "run_times": ["structure search with the learned potential PET-MAD and D3 (108 atoms): 141 s on 16 vCPUs (AMD EPYC).", "r²SCAN+rVV10 relaxation of a slab in our DFT code, 3 runs (48 to 108 atoms): 71 to 411 s each on 16 vCPUs (AMD EPYC).", "r²SCAN+rVV10 single point of a slab in our DFT code, 3 runs (48 to 108 atoms): 64 to 225 s each on 16 vCPUs (AMD EPYC, Intel Xeon)."]}